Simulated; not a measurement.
{"formula": "Sr7CaMn4Fe4O24", "space_group": "R3m", "property": "magnetic ground state among collinear orders", "method": {"name": "r²SCAN+U (U = 1.7 eV on Mn and 2.5 eV on Fe)", "program": "dft", "known_error": "On oxides and halides with a U in our tests, it told rightly whether a magnet has a net moment or is an antiferromagnet in 158 of 184, missed measured ordered moments by 0.3 μB on average, and gave an order to 10 of 11 that really have none. Its competing phases and elements may have used any of our builds. Put on one zero, their energies agreed within 0.13 meV per atom in nine of ten, but about one magnetic run in fifty ended in another state."}, "notes": ["The moments are spins alone, and a site's is that within a sphere whose radius is about 0.4 of its atom's shortest bond.", "A label such as Mn1 counts that element's sites, in the structure's order.", "Moments that are too large can reverse the polarisation's sign, as they do in iron."], "caution": "Some of these results are doubtful; see the notes after them.", "values": {"magnetic_order": "ferrimagnetic", "kind_of_order_is_decided_in_this_method": true, "net_moment_μB_per_formula_unit": 22.47, "magnetisation_T": 0.58, "site_moments_μB": {"Mn1": -2.52, "Mn2": 2.75, "Fe1": 3.26, "Fe2": 3.55, "O1": 0.05, "O4": 0.05, "O5": 0.04, "O6": 0.04}, "spin_polarisation_at_fermi_level_percent": -6, "list_of_orders": [{"order": "the ground state's order (spins opposed in none of the Fe1–Fe2 pairs at 3.81 Å, none of the Fe2–Mn2 pairs at 3.81 Å, all of the Mn1–Mn2 pairs at 3.82 Å and all at 3.84 Å)", "energy_meV_per_magnetic_atom": -23}, {"order": "parallel spins", "energy_meV_per_magnetic_atom": 0}, {"order": "spins opposed in none of the Fe1–Fe2 pairs at 3.81 Å, 1/3 of the Fe2–Mn2 pairs at 3.81 Å, 2/3 of the Mn1–Mn2 pairs at 3.82 Å and 2/3 at 3.84 Å", "energy_meV_per_magnetic_atom": 3.9}, {"order": "Fe opposed to Mn (spins opposed in none of the Fe1–Fe2 pairs at 3.81 Å, all of the Fe2–Mn2 pairs at 3.81 Å, none of the Mn1–Mn2 pairs at 3.82 Å and none at 3.84 Å)", "energy_meV_per_magnetic_atom": 66}, {"order": "spins opposed in all of the Fe1–Fe2 pairs at 3.81 Å, all of the Fe2–Mn2 pairs at 3.81 Å, all of the Mn1–Mn2 pairs at 3.82 Å and all at 3.84 Å", "energy_meV_per_magnetic_atom": 163}]}, "structure": {"cell": {"a": 10.822, "c": 13.254}, "sites": [["Sr", "3a", 0, 0, 0], ["Sr", "9b", 0.1663, 0.8337, 0.3326], ["Sr", "9b", 0.1671, 0.8329, 0.8331], ["Ca", "3a", 0, 0, 0.4961], ["Mn", "3a", 0, 0, 0.2497], ["Mn", "9b", 0.1672, 0.8328, 0.0829], ["Fe", "3a", 0, 0, 0.7485], ["Fe", "9b", 0.1661, 0.8339, 0.5825], ["O", "9b", 0.0817, 0.9183, 0.6657], ["O", "9b", 0.0831, 0.9169, 0.1674], ["O", "9b", 0.2514, 0.7486, 0.0018], ["O", "9b", 0.2507, 0.7493, 0.4982], ["O", "18c", 0.0012, 0.2513, 0.0001], ["O", "18c", 0.0864, 0.4185, 0.1658]], "relaxed_in": "r²SCAN+U (U = 1.7 eV on Mn and 2.5 eV on Fe)", "starting_structure": "a calculated one from the Materials Project"}, "ground_state": {"method": "r²SCAN+U", "program": "dft", "energy_above_hull_meV_per_atom": 27}, "notes_on_the_results": {"notes": ["By their coarse meshes of k-points, the list's energies can be several meV off.", "The polarisation is averaged over about 0.1 eV, and is negative since it favours the minority spin.", "Spins are opposed in all of the Mn1–Mn2 pairs at 3.82 Å and in all at 3.84 Å. The pairs that O bridges at over 140° are Fe–O–Fe at 3.81 Å (179°) and 3.84 Å (180°), all parallel; Fe–O–Mn at 3.81 Å (179°) and 3.84 Å (180°), all parallel; and Mn–O–Mn at 3.82 Å (178°) and 3.84 Å (180°), all opposed.", "This is the lowest state found from 56 collinear starts. The list's distances and energies, per Mn or Fe atom, are from rougher runs with fewer k-points, on the structure relaxed from parallel spins. With the full k-points, and relaxed only where that promised a gain, this state lies 22 meV per Mn or Fe atom below parallel spins. Relaxing this order promised next to no gain, so its structure is the one to which the parallel start relaxed. The list leaves out further states, from +14.3 up.", "The electrons with a U may settle in several states, and this is the lowest that a search found in this cell.", "It isn't a half-metal: the minority spin has a gap of 1.15 eV, but the Fermi level lies 0.06 eV below it.", "The crystal comes out as a metal with its U, which suits insulators: a U favours moments, and an order of charges or orbitals that would open a gap can be missed."]}}